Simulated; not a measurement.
{"formula": "C8H9NO6", "space_group": "P-1", "property": "spin–orbit splittings at the band edges", "method": {"name": "r²SCAN with spin–orbit coupling", "program": "dft", "known_error": "In our tests on 11 semiconductors with no atom heavier than tellurium, r²SCAN's split-off energies were typically 5% under the measured ones (in Carrier and Wei, arXiv:cond-mat/0403409), while its gaps are usually too narrow, and its spin splittings have had only one test against measurement (Sakano et al., arXiv:1205.3005)."}, "notes": ["The bands, and so the gap, were made self-consistent with spin–orbit coupling, with no atom moved.", "The crystal has an inversion, which with time reversal keeps every level twofold, so no band's spins are split.", "Coordinates of k are in the reciprocal axes of the conventional cell.", "The remaining notes are on the crystal's structure and ground state.", "In a crystal of molecules, the gap in r²SCAN+rVV10 was typically 35 to 45% narrower than by G₀W₀ in our tests."], "values": {"r²SCAN_gap_without_the_coupling_eV": 3.04, "r²SCAN_gap_with_the_coupling_eV": 3.04, "valence_top_at": "zone-boundary point k = (0, 0.5, 0)", "conduction_bottom_at": "zone-boundary point k = (0.5, 0, 0.5)", "valence_spin_splitting_meV": 0, "valence_spin_splitting_coefficient_α_eV_Å": 0, "conduction_spin_splitting_meV": 0, "conduction_spin_splitting_coefficient_α_eV_Å": 0}, "structure": {"cell": {"a": 5.784, "b": 6.619, "c": 12.403, "alpha": 75.63, "beta": 80.53, "gamma": 68.13}, "sites": [["C", "2i", 0.0166, 0.2907, 0.359], ["C", "2i", 0.0348, 0.4801, 0.2816], ["C", "2i", 0.146, 0.2109, 0.453], ["C", "2i", 0.184, 0.766, 0.9588], ["C", "2i", 0.1855, 0.5817, 0.3019], ["C", "2i", 0.302, 0.3174, 0.4727], ["C", "2i", 0.4315, 0.964, 0.811], ["C", "2i", 0.4419, 0.7587, 0.9035], ["H", "2i", 0.0668, 0.4534, 0.7923], ["H", "2i", 0.1007, 0.7922, 0.6573], ["H", "2i", 0.1278, 0.2364, 0.0701], ["H", "2i", 0.1374, 0.0646, 0.5136], ["H", "2i", 0.2125, 0.7274, 0.2472], ["H", "2i", 0.3811, 0.0869, 0.6541], ["H", "2i", 0.4212, 0.5832, 0.4095], ["H", "2i", 0.4852, 0.1958, 0.9545], ["H", "2i", 0.5169, 0.6142, 0.864], ["O", "2i", 0.0368, 0.7642, 0.8893], ["O", "2i", 0.1309, 0.7701, 0.0571], ["O", "2i", 0.361, 0.9573, 0.7177], ["O", "2i", 0.3967, 0.2701, 0.0167], ["O", "2i", 0.429, 0.2565, 0.5572], ["O", "2i", 0.4942, 0.1121, 0.825], ["N", "2i", 0.3145, 0.4993, 0.394]], "relaxed_in": "r²SCAN+rVV10", "starting_structure": "a measured one from the Crystallography Open Database"}, "ground_state": {"method": "r²SCAN+rVV10", "program": "dft", "energy_above_hull_meV_per_atom": 171, "magnetic_order": "none"}, "notes_on_the_results": {"notes": ["Without the coupling, neither edge is a threefold level that lies clear of the other bands, so no split-off energy is given.", "The remaining notes are on the crystal's structure and ground state.", "Its volume ends 8% smaller than in the measured structure from which it began. The calculation leaves out thermal and zero-point expansion."]}, "run_times": {"this_property": ["r²SCAN single point, 2 runs (48 atoms): 8 s (24 k-points) and 17 s (120 k-points) on 16 vCPUs.", "r²SCAN single point with band energies, 3 runs (48 atoms, 24 k-points): from 6 s (bands at 15 k-points) to 17 s (bands at 114 k-points) on 16 vCPUs (AMD EPYC), summing to 35 s.", "r²SCAN+SOC single point with band energies (48 atoms, 24 k-points, with a search for the band edges over many further k-points): 24 s on 16 vCPUs (AMD EPYC).", "Together these used 22 vCPU-minutes."]}}